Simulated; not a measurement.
{"property": "hyperfine couplings of a paramagnetic defect, as ESR and ENDOR would see them", "host": "β-Ga₂O₃", "formula": "Ga2O3", "defect": "Ca on a site of Ga next to In on a site of Ga", "symbol": "Ca_Ga–In_Ga", "charge": 0, "spin_S": "1/2", "lies_on": "site 2 of Ga's 2 kinds (6 O at a mean 2.00 Å in the crystal) and site 2 of Ga's 2 kinds (6 O at a mean 2.00 Å in the crystal)", "method": "Every coupling is calculated by DFT, and not measured, in the plane-wave PAW program VASP 6.6.1 (a patched build), with the tensors as in Szász, Hornos, Marsman and Gali (Phys. Rev. B 88, 075202). Each is under its method's name: the screened hybrid HSE06; DD-PBE0, an unscreened hybrid with a share of 1/ε∞ = 0.265 of exact exchange (with ε∞ from r²SCAN in our DFT code); the meta-GGA r²SCAN; or the GGA PBEsol. With less exact exchange a trapped carrier tends to spread further. The cell has 170 sites, on r²SCAN's lattice from our DFT code, with the Γ point alone, a cutoff of 405 eV and the PAW files Ca_sv_GW, Ga_d_GW, In_d and O. The starting structure and the spin came from an earlier search over sites, shapes and spins, in r²SCAN and HSE06 in our DFT code. HSE06 relaxed it at that spin, aiming at forces under 0.05 eV/Å. Each method was then made self-consistent at that one structure and spin, from HSE06's orbitals. The contact term includes VASP's perturbative term for the core's polarisation at O, which VASP finds with a GGA's potential in every method. It leaves out the frozen core's polarisation at Ca, Ga and In. The calculation is scalar-relativistic, with no spin–orbit coupling, and so has no g shift and no orbital term. It has no vibrations either. Nuclear spins, moments and abundances are from EasySpin's table, after Stone (IAEA INDC(NDS)-0658 and 0650).", "lab_check": "For nuclei other than transition-metal guests' own, the method passed its check against 73 measured couplings of 45 centres: HSE06's median error in a coupling's size was 7%, with 65 within 30%. DD-PBE0's was 7%, r²SCAN's 10% and PBEsol's 19%. HSE06's median error in 16 measured quadrupole couplings' sizes was 8%, and 58 of 71 centres had the point group of their source's model. Signs weren't checked, and many of the measured values were read from abstracts or from others' tables. Another 8 measured centres have no finished calculation.", "known_error": "In tests in HSE06 on a few centres, the largest coupling of the atom with the most spin changed by up to 7% in a cell twice as large (5 centres, in SiC, AlN, Si₃N₄ and HfO₂), by up to 3% with a higher cutoff and finer grids (9 centres), and by under 1% when relaxed further (10). In the first two of those tests, weaker couplings changed by up to 11% and 6%. All of those were at the Γ point. For five more centres in smaller cells of InGaZnO₄, In₂O₃ and ZnO, three of them at a mean-value point, the higher cutoff and finer grids changed none by over 4%. In narrower gaps the spin reaches further, and the errors are larger: for Se⁺ in Si, in PBEsol, 512 sites on a mesh changed the nearest Si's coupling by about 20%, and a weaker one by over a factor of two. Each PAW file was tested on a few small radicals or free ions, against all-electron X2C in PySCF in the same functional, with the coupling's operator by our own code. Each isotope below has VASP's error in a for the worst test with s-like spin, and for the worst with pure p or d spin, whose a comes from polarisation alone, where there was such a test. Those errors are percentages of the all-electron HSE06 value, and a positive one lies on the side away from zero. With p or d spin, much of r²SCAN's and PBEsol's difference from HSE06 in a is this error in the core's treatment, so b and the atoms' spins compare the functionals more fairly. The field gradients weren't tested in that way. Quadrupole couplings of B, Zn, Ga, Ge and In may be somewhat off. Searching 61 defects again, with three times the random moves, found a lower state at 7 of their 183 stable charges (4%).", "definitions": "Couplings are for H = S·A·I, with the state's whole spin S, and include the sign of the isotope's magnetic moment. The isotropic part a is the contact term. The axial part b is half of the dipolar principal value of largest size, so an axial tensor has a + 2b along its axis and a − b across it. At g = 2, 28.0 MHz splits a line by 1 mT. Vzz is the electric field gradient's principal value of largest size, and η is |Vxx − Vyy|/|Vzz|. In the methods other than HSE06, b and Vzz are from the principal values whose axes lie nearest to HSE06's. An atom's spin is the net spin, in electrons, of all the space that is nearer to it than to any other atom, so a vacancy's is shared among its neighbours. The parts by angular momentum are those within its PAW sphere, which misses much of a diffuse orbital and can take in some of a neighbour's. Places are in Å from the defect's middle. They and the axes are in the Cartesian frame of the primitive cell below. A small v is a vacancy.", "structure_in_HSE06": {"in_words": "One Ca lies on a 6-fold site of Ga, with 6 O at 2.14 to 2.32 Å. One In lies on a 6-fold site of Ga, with 6 O at 2.08 to 2.21 Å. Those two atoms are 3.19 Å apart.", "atoms_as_element_x_y_z_spin": ["Ca -0.89 -0.75 -1.09 0.00", "In 0.89 0.75 1.09 0.00", "O 2.94 0.74 1.47 0.00", "O 0.51 2.43 2.30 0.00", "O 0.47 -0.92 2.31 0.00", "O -1.11 0.95 0.40 0.00", "O -3.00 -0.77 -1.44 0.01", "O 1.20 -0.92 -0.29 0.00", "O -0.38 1.01 -2.29 0.00", "O 1.05 2.41 -0.36 0.00", "O -0.46 -2.62 -2.39 0.85", "O -0.99 -2.49 0.44 0.00"]}, "spin_on_all_atoms_by_element": {"HSE06": {"Ca": 0.0, "Ga": -0.01, "In": 0.0, "O": 1.02}, "DD-PBE0": {"Ca": 0.0, "Ga": -0.01, "In": 0.0, "O": 1.01}, "r²SCAN": {"Ca": 0.0, "Ga": -0.02, "In": 0.0, "O": 1.02}, "PBEsol": {"Ca": 0.0, "Ga": -0.01, "In": 0.0, "O": 1.02}}, "isotopes": {"¹¹⁵In": {"I": "9/2", "γ/2π_MHz/T": 9.386, "Q_barn": 0.77, "natural_abundance_percent": 95.71, "tests_on_radicals": {"with s-like spin": {"all_electron_a_in_HSE06_MHz": 3007, "VASP's_error_percent": {"HSE06": -3, "r²SCAN": 0, "PBEsol": 1}}, "with pure p spin": {"all_electron_a_in_HSE06_MHz": -489, "VASP's_error_percent": {"HSE06": -3, "r²SCAN": 2, "PBEsol": -2}}, "VASP's_error_in_b_in_HSE06_percent": 0}}, "⁴³Ca": {"I": "7/2", "γ/2π_MHz/T": -2.869, "Q_barn": -0.0408, "natural_abundance_percent": 0.135, "tests_on_radicals": {"with s-like spin": {"all_electron_a_in_HSE06_MHz": -299, "VASP's_error_percent": {"HSE06": 2, "r²SCAN": 3, "PBEsol": 3}}, "VASP's_error_in_b_in_HSE06_percent": -3}}, "¹⁷O": {"I": "5/2", "γ/2π_MHz/T": -5.774, "Q_barn": -0.0256, "natural_abundance_percent": 0.038, "tests_on_radicals": {"with s-like spin": {"all_electron_a_in_HSE06_MHz": -275, "VASP's_error_percent": {"HSE06": 3, "r²SCAN": 15, "PBEsol": 6}}, "with pure p spin": {"all_electron_a_in_HSE06_MHz": -58.8, "VASP's_error_percent": {"HSE06": 5, "r²SCAN": 69, "PBEsol": 19}}, "VASP's_error_in_b_in_HSE06_percent": 2}}, "⁶⁹Ga": {"I": "3/2", "γ/2π_MHz/T": 10.248, "Q_barn": 0.171, "natural_abundance_percent": 60.108, "tests_on_radicals": {"with s-like spin": {"all_electron_a_in_HSE06_MHz": 1783, "VASP's_error_percent": {"HSE06": -1, "r²SCAN": -3, "PBEsol": 0}}, "with pure p spin": {"all_electron_a_in_HSE06_MHz": -310, "VASP's_error_percent": {"HSE06": 22, "r²SCAN": 31, "PBEsol": 5}}, "VASP's_error_in_b_in_HSE06_percent": -2}}}, "about_the_shells": "No symmetry was imposed on the runs. The approximate point group has those of the crystal's operations that keep the nearby atoms within 0.07 Å (0.2 Å in a flexible network, if its bonds match), and the main spins and their couplings within 15%, in HSE06 or on a mesh if one was run. Spins and tensors are averaged over it, since the supercell and its k-point often have less symmetry than the defect. Where they split like nuclei by more than that, the group found is too low. A shell is the nuclei of one element that lie about as far from the defect's middle and whose principal values match within about 5% of the largest, by symmetry or by chance. Its values are their mean, and its place, neighbours and axis are those of one of them. Only the defect's own atoms, those with the most spin and the most strongly coupled are given, and none that lies nearly as close to the defect's image in the next cell. The values are for one frozen structure, whose spin can be gathered on fewer atoms than ESR finds. A real centre that hops or tunnels between like distortions shows their average, and one on another of the host's sites may differ.", "approximate_point_group": "C1", "shells": [{"nucleus": "¹¹⁵In", "count": 1, "role": "the defect's own", "place_Å": "0.89 0.75 1.09", "from_the_nearest_atom_with_the_most_spin_Å": 5.03, "neighbours": "6 O at 2.08 to 2.21 Å", "spin_on_each_atom": {"HSE06": 0.0, "DD-PBE0": 0.0, "r²SCAN": 0.0, "PBEsol": 0.0}, "isotropic_a_MHz": {"HSE06": -2.69, "DD-PBE0": -2.37, "r²SCAN": -5.42, "PBEsol": -6.0}, "axial_b_MHz": {"HSE06": 0.23, "DD-PBE0": 0.23, "r²SCAN": 0.27, "PBEsol": 0.28}, "principal_values_in_HSE06_MHz": [-2.93, -2.92, -2.23], "axis_of_b_in_HSE06": "0.04 0.59 0.80", "quadrupole_coupling_eQVzz/h_MHz": {"HSE06": 138, "DD-PBE0": 138, "r²SCAN": 132, "PBEsol": 133}, "η_in_HSE06": 0.34}, {"nucleus": "⁴³Ca", "count": 1, "role": "the defect's own", "place_Å": "-0.89 -0.75 -1.09", "from_the_nearest_atom_with_the_most_spin_Å": 2.32, "neighbours": "6 O at 2.14 to 2.32 Å", "spin_on_each_atom": {"HSE06": -0.001, "DD-PBE0": -0.001, "r²SCAN": -0.003, "PBEsol": -0.003}, "spin_in_its_sphere_in_HSE06": {"s": -0.001, "d": -0.002}, "isotropic_a_MHz": {"HSE06": 2.2, "DD-PBE0": 2.17, "r²SCAN": 2.63, "PBEsol": 1.9}, "axial_b_MHz": {"HSE06": -0.44, "DD-PBE0": -0.44, "r²SCAN": -0.3, "PBEsol": -0.17}, "principal_values_in_HSE06_MHz": [2.68, 2.59, 1.32], "axis_of_b_in_HSE06": "0.08 0.87 0.49", "quadrupole_coupling_eQVzz/h_MHz": {"HSE06": -4.09, "DD-PBE0": -4.12, "r²SCAN": -3.86, "PBEsol": -3.49}, "η_in_HSE06": 0.45}, {"nucleus": "¹⁷O", "count": 1, "role": "the one with the most spin in HSE06", "place_Å": "-0.46 -2.62 -2.39", "neighbours": "2 Ga at 1.90 to 2.06 Å and 1 Ca at 2.32 Å", "spin_on_each_atom": {"HSE06": 0.851, "DD-PBE0": 0.863, "r²SCAN": 0.712, "PBEsol": 0.518}, "spin_in_its_sphere_in_HSE06": {"s": 0.013, "p": 0.677}, "isotropic_a_MHz": {"HSE06": -54.9, "DD-PBE0": -56.2, "r²SCAN": -91.0, "PBEsol": -24.4}, "core's_part_of_a_in_HSE06_MHz": 107, "axial_b_MHz": {"HSE06": -126, "DD-PBE0": -128, "r²SCAN": -107, "PBEsol": -75.7}, "principal_values_in_HSE06_MHz": [-307, 72.7, 69.6], "axis_of_b_in_HSE06": "0.99 -0.05 -0.11", "quadrupole_coupling_eQVzz/h_MHz": {"HSE06": -14.2, "DD-PBE0": -14.4, "r²SCAN": -11.3, "PBEsol": -6.91}, "η_in_HSE06": 0.58}, {"nucleus": "⁶⁹Ga", "count": 1, "place_Å": "-1.03 -2.33 -4.18", "from_the_nearest_atom_with_the_most_spin_Å": 1.9, "neighbours": "4 O at 1.81 to 1.90 Å", "spin_on_each_atom": {"HSE06": -0.005, "DD-PBE0": -0.005, "r²SCAN": -0.006, "PBEsol": -0.003}, "spin_in_its_sphere_in_HSE06": {"s": -0.004, "p": -0.009, "d": 0.006}, "isotropic_a_MHz": {"HSE06": -74.7, "DD-PBE0": -74.3, "r²SCAN": -75.2, "PBEsol": -54.8}, "axial_b_MHz": {"HSE06": 1.97, "DD-PBE0": 2.02, "r²SCAN": 1.6, "PBEsol": 1.67}, "principal_values_in_HSE06_MHz": [-77.7, -75.6, -70.7], "axis_of_b_in_HSE06": "-0.44 -0.01 0.90", "quadrupole_coupling_eQVzz/h_MHz": {"HSE06": 36.2, "DD-PBE0": 36.6, "r²SCAN": 31.8, "PBEsol": 27.6}, "η_in_HSE06": 0.19}, {"nucleus": "⁶⁹Ga", "count": 1, "place_Å": "-0.88 -3.96 -0.88", "from_the_nearest_atom_with_the_most_spin_Å": 2.06, "neighbours": "6 O at 1.93 to 2.06 Å", "spin_on_each_atom": {"HSE06": -0.005, "DD-PBE0": -0.005, "r²SCAN": -0.006, "PBEsol": -0.004}, "spin_in_its_sphere_in_HSE06": {"s": -0.003, "p": -0.005}, "isotropic_a_MHz": {"HSE06": -44.6, "DD-PBE0": -44.1, "r²SCAN": -44.7, "PBEsol": -37.2}, "axial_b_MHz": {"HSE06": -0.51, "DD-PBE0": -0.5, "r²SCAN": -0.52, "PBEsol": -0.26}, "principal_values_in_HSE06_MHz": [-45.6, -44.6, -43.7], "quadrupole_coupling_eQVzz/h_MHz": {"HSE06": 16.3, "DD-PBE0": 16.6, "r²SCAN": 13.8, "PBEsol": 11.5}, "η_in_HSE06": 0.89}, {"nucleus": "¹⁷O", "count": 1, "place_Å": "1.88 -3.78 -3.38", "from_the_nearest_atom_with_the_most_spin_Å": 2.79, "neighbours": "3 Ga at 1.84 to 1.97 Å", "spin_on_each_atom": {"HSE06": 0.06, "DD-PBE0": 0.055, "r²SCAN": 0.097, "PBEsol": 0.107}, "spin_in_its_sphere_in_HSE06": {"s": 0.002, "p": 0.055}, "isotropic_a_MHz": {"HSE06": -13.1, "DD-PBE0": -13.0, "r²SCAN": -18.7, "PBEsol": -10.9}, "core's_part_of_a_in_HSE06_MHz": 8.93, "axial_b_MHz": {"HSE06": -10.8, "DD-PBE0": -10.0, "r²SCAN": -16.3, "PBEsol": -16.8}, "principal_values_in_HSE06_MHz": [-34.6, -2.43, -2.16], "axis_of_b_in_HSE06": "0.90 -0.33 -0.29", "quadrupole_coupling_eQVzz/h_MHz": {"HSE06": 4.25, "DD-PBE0": 4.32, "r²SCAN": 3.49, "PBEsol": 3.35}, "η_in_HSE06": 0.51}, {"nucleus": "¹⁷O", "count": 1, "place_Å": "-2.75 -3.79 -1.39", "from_the_nearest_atom_with_the_most_spin_Å": 2.76, "neighbours": "3 Ga at 1.86 to 1.95 Å", "spin_on_each_atom": {"HSE06": 0.04, "DD-PBE0": 0.037, "r²SCAN": 0.058, "PBEsol": 0.067}, "spin_in_its_sphere_in_HSE06": {"s": 0.001, "p": 0.036}, "isotropic_a_MHz": {"HSE06": -8.17, "DD-PBE0": -8.4, "r²SCAN": -9.7, "PBEsol": -5.33}, "core's_part_of_a_in_HSE06_MHz": 5.92, "axial_b_MHz": {"HSE06": -7.42, "DD-PBE0": -7.08, "r²SCAN": -10.1, "PBEsol": -10.8}, "principal_values_in_HSE06_MHz": [-23.0, -0.9, -0.61], "axis_of_b_in_HSE06": "0.73 0.38 -0.57", "quadrupole_coupling_eQVzz/h_MHz": {"HSE06": 6.64, "DD-PBE0": 6.65, "r²SCAN": 6.13, "PBEsol": 5.87}, "η_in_HSE06": 0.15}, {"nucleus": "⁶⁹Ga", "count": 1, "place_Å": "2.24 -5.32 -4.55", "from_the_nearest_atom_with_the_most_spin_Å": 4.39, "neighbours": "6 O at 1.94 to 2.08 Å", "spin_on_each_atom": {"HSE06": 0.0, "DD-PBE0": 0.0, "r²SCAN": 0.0, "PBEsol": 0.0}, "spin_in_its_sphere_in_HSE06": {"d": 0.001}, "isotropic_a_MHz": {"HSE06": -8.92, "DD-PBE0": -8.16, "r²SCAN": -14.1, "PBEsol": -10.8}, "axial_b_MHz": {"HSE06": 0.74, "DD-PBE0": 0.71, "r²SCAN": 0.83, "PBEsol": 0.77}, "principal_values_in_HSE06_MHz": [-9.79, -9.52, -7.43], "axis_of_b_in_HSE06": "-0.16 0.79 0.60", "quadrupole_coupling_eQVzz/h_MHz": {"HSE06": 11.7, "DD-PBE0": 11.7, "r²SCAN": 11.3, "PBEsol": 11.2}, "η_in_HSE06": 0.32}], "agreement_between_methods": {"about": "Each is against HSE06. The overlap is 1 − Σ|s − s′|/Σ(|s| + |s′|) over all atoms, and is 1 where their spins are the same. The counts and the mean are over the shells above that have a principal value of 5 MHz or more in HSE06, and the mean is of the changes' sizes, in the principal value whose axis lies nearest to that of HSE06's largest. DD-PBE0 has nearly HSE06's share of exact exchange in this host, so their agreement is little test.", "DD-PBE0": {"overlap_of_the_atoms'_spins": 0.99, "shells_with_the_same_sign_of_a": "6 of 6", "same_strongest_shell": true, "mean_change_in_the_largest_principal_value_percent": 3}, "r²SCAN": {"overlap_of_the_atoms'_spins": 0.86, "shells_with_the_same_sign_of_a": "6 of 6", "same_strongest_shell": true, "mean_change_in_the_largest_principal_value_percent": 22}, "PBEsol": {"overlap_of_the_atoms'_spins": 0.67, "shells_with_the_same_sign_of_a": "6 of 6", "same_strongest_shell": true, "mean_change_in_the_largest_principal_value_percent": 25}}, "host_crystal": {"space_group": "C2/m", "primitive_cell_Å": ["0.0000 3.0398 0.0000", "-1.3888 0.0000 5.6410", "6.1283 -1.5199 0.0022"], "supercell_matrix": [[-2, -2, -1], [-4, 1, 0], [1, -1, -2]], "nearest_image_Å": 12.6}, "run_times": ["a rough start in PBEsol or PBEsol+U, an HSE06 relaxation, and the couplings in HSE06 and then in the three other methods, in VASP (170 atoms): 6,975 s on 32 vCPUs (AMD EPYC)."]}